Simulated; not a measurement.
{"formula": "Cu3NbSeS3", "space_group": "R3m", "property": "effective masses", "method": {"name": "r²SCAN without spin–orbit coupling or phonons, as the bare bands' conductivity masses, averaged over each edge's carriers at 300 K", "program": "The DFT code and BoltzTraP2 26.3.1", "known_error": "In our tests against HSE06 with spin–orbit coupling, r²SCAN's mean masses were 8% off for the electrons of 12 semiconductors and 13% off for the holes of nine, which were mostly too light."}, "notes": ["A carrier's mass is the harmonic mean over directions.", "The distance to the next band is the least at one k-point, among the states within 0.1 eV of the edge.", "Spin–orbit coupling splits a degenerate valence top, and can make the holes' density-of-states mass lighter.", "Coordinates of k are in the reciprocal axes of the conventional cell.", "The remaining notes are on the crystal's structure and ground state.", "r²SCAN puts Cu's and Ag's filled d levels too high, so such a compound's gap is typically 0.6 to 1.1 eV too narrow, and can close."], "values": {"electron_mass_mₑ": 1.2, "electron_masses_by_direction_mₑ": {"in the ab plane": 1.3, "along c": 1.1}, "electron_density_of_states_mass_mₑ": 2.7, "effective_density_of_conduction_states_at_300_K_per_cm3": 1.1e+20, "conduction_bottom_at": "zone-boundary point k = (0.5, 0, 0.5)", "distance_to_the_next_conduction_band_eV": 0.5, "hole_mass_mₑ": 0.96, "hole_masses_by_direction_mₑ": {"in the ab plane": 0.96, "along c": 0.95}, "hole_density_of_states_mass_mₑ": 1.7, "effective_density_of_valence_states_at_300_K_per_cm3": 5.3e+19, "valence_top_at": "zone-boundary point k = (0, 1, 0.5)", "distance_to_the_next_valence_band_eV": 0.0}, "structure": {"cell": {"a": 7.885, "c": 9.412}, "sites": [["Cu", "9b", 0.1637, 0.8363, 0], ["Nb", "3a", 0, 0, 0.1705], ["Se", "3a", 0, 0, 0.4296], ["S", "9b", 0.1743, 0.8257, 0.7528]], "relaxed_in": "r²SCAN", "starting_structure": "a calculated one from the Open Quantum Materials Database"}, "ground_state": {"method": "r²SCAN", "program": "dft", "energy_above_hull_meV_per_atom": 0, "magnetic_order": "none"}, "notes_on_the_results": {"notes": ["Two bands meet at the valence top."]}, "run_times": {"this_property": ["r²SCAN single point with band energies (8 atoms, 54 k-points, bands at 58 k-points): 15 s on 4 vCPUs (AMD EPYC).", "r²SCAN single point with band energies, 4 runs (8 atoms, 54 k-points): from 10 s (bands at 252 k-points) to 16 s (bands at 282 k-points) on 16 vCPUs (AMD EPYC), summing to 55 s.", "BoltzTraP2, band interpolation and Boltzmann transport (8 atoms, 6 bands, 552 irreducible k-points): 6 s on 4 vCPUs (Intel Xeon).", "Together these used 16 vCPU-minutes."]}}